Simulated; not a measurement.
{"formula": "CsKPdTe2", "space_group": "Imm2", "property": "electric field gradients and quadrupole couplings", "method": {"name": "r²SCAN+rVV10", "program": "dft", "known_error": "In our tests on 74 crystals, 83 quadrupole couplings of various elements lay typically 10% from the measured ones, and within 25% four times in five, though small ones can be far off."}, "notes": ["The gradients are for atoms at rest. Vzz is the tensor's principal value of largest size. A coupling is the size of eQVzz/h, for the isotope's tabulated quadrupole moment Q (Stone, IAEA, INDC(NDS)-0833, 2021).", "Spin–orbit coupling is left out, which can move the gradients at and beside Te. In our tests it moved some heavy elements' by next to nothing, and Bi's in Bi₂Se₃ by over half.", "The remaining notes are on the crystal's structure and ground state.", "Without spin–orbit coupling, a narrow gap in r²SCAN+rVV10 of a compound of Sb, Te, Hg or Tl can be too wide as well as too narrow."], "structure": {"cell": {"a": 4.038, "b": 8.17, "c": 10.712}, "sites": [["Cs", "2a", 0, 0, 0], ["K", "2a", 0, 0, 0.3978], ["Pd", "2b", 0, 0.5, 0.1945], ["Te", "4d", 0, 0.2125, 0.6938]], "relaxed_in": "r²SCAN+rVV10", "starting_structure": "a calculated one from the Open Quantum Materials Database"}, "values": {"sites": {"Cs": {"Vzz_1e21_V_per_m2": 8.1, "asymmetry": 0.25, "isotope": "133Cs", "quadrupole_coupling_size_MHz": 0.672, "highest_NQR_line_MHz": 0.143}, "K": {"Vzz_1e21_V_per_m2": 1.31, "asymmetry": 0.61, "Vzz_axis": "along a", "isotope": "39K", "quadrupole_coupling_size_MHz": 1.91, "highest_NQR_line_MHz": 1.01}, "Pd": {"Vzz_1e21_V_per_m2": null}, "Te": {"Vzz_1e21_V_per_m2": -30.4, "asymmetry": 0.0}}}, "ground_state": {"method": "r²SCAN+rVV10", "program": "dft", "energy_above_hull_meV_per_atom": 21, "magnetic_order": "none"}, "notes_on_the_results": {"notes": ["In 10²¹ V/m², Vzz comes out as −2.57 (asymmetry 0.55) at Pd. That isn't given as a value, since it's what is left of large parts that cancel, on which our codes have disagreed."]}, "run_times": {"this_property": ["r²SCAN+rVV10 single point with electric field gradients (5 atoms, 288 k-points): 38 s on 4 vCPUs (Intel Xeon)."]}}